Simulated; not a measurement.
{"material": "amorphous Si₈₅Al₉B₆ oxynitride with 62% N", "family": "silicate glasses and oxynitrides", "design": {"base": "Si", "second": "B", "second_percent": 6, "third": "Al", "third_percent": 9, "fourth": null, "fourth_percent": 0, "nitrogen": 62}, "nominal_atomic_percent": {"Al": 3.64, "B": 2.43, "N": 36.89, "O": 22.61, "Si": 34.42}, "method": "The learned potential PET-MAD-S 1.6 cooled 6 melts of about 100 atoms (starting temperature 3800 to 4200 K) at 110 to 120 K/ps, with its pressure corrected to DFT's, to 45% of their starting temperature, and then to 300 K in a few ps. r²SCAN+rVV10 then relaxed each glass's atoms and volume at 0 K. Springs kept the hot anions from pairing. So fast a quench leaves more disorder than a real glass has, and the composition may really crystallise or unmix. VASP then calculated the cells in r²SCAN+rVV10 at one k-point, without spin. A cell counts as relaxed if no force is over 0.15 eV/Å. A learned potential proposes how the ions follow a strain or a field, and directions in which it slides are pinned. That can leave one cell's modulus a fifth too high. The moduli are Voigt's averages, an upper bound. Neighbours are counted within 1.32 times the cation's usual distance to its three nearest anions, and their means are over the cations. The mean bond length averages each kind of bond's median. The formation energy is from the elements' crystals and molecules, whose runs had their own cutoff and k-meshes, with no correction. The electrons' responses are plain r²SCAN's. The spectrum is of independent electrons on a finer mesh, with the empty bands raised by HSE06's shift. Tauc's line is fitted where α is 30,000 to 200,000 per cm, and no gap is given where it ends well below the cells' lowest transitions. The index is at 633 nm, from ε∞ in a finite field, with that spectrum's dispersion.", "check_against_measurements": {"summary": "Against measurements on dense films and bulk glasses of oxides and oxynitrides, this method's mean error, and its root-mean-square error in a change, were: density 1% low and 5% (45 cases); Young's modulus 18% low and 21% (29 cases); index 1% high and 3% (34 cases); dielectric constant κ 3% low and 37% (76 cases); Tauc gap 13% low and 23% (31 cases, and 1 with no value). Over amorphous materials of all sorts, they were 1% high and 2% for 50 bond lengths, and 1% high and 13% for 53 coordination numbers. No formation energy or thermal conductivity was compared.", "properties": {"density": {"bar": "met", "least_change_taken_as_resolved": "12%"}, "Young's modulus": {"bar": "missed, with an error in a change of 21% (23% among films), against a bar of 11% and 64% for predicting no change", "least_change_taken_as_resolved": "26%"}, "refractive index": {"bar": "missed, with an error in a change of 4.1% among films, against a bar of 3.5% and 19% for predicting no change", "least_change_taken_as_resolved": "7%"}, "dielectric constant κ": {"bar": "missed, with an error in a change of 37% (45% among films), against a bar of 15% and 90% for predicting no change", "least_change_taken_as_resolved": "57%"}, "Tauc gap": {"bar": "missed, with an error in a change of 23%, against a bar of 9% and 39% for predicting no change", "least_change_taken_as_resolved": "26%"}, "mean bond length": {"bar": "missed, with an error in a change of 2.7% among films, against a bar of 2% and 22% for predicting no change", "least_change_taken_as_resolved": "4%"}, "mean coordination number": {"bar": "missed, with an error in a change of 13% (15% among films), against a bar of 10% and 69% for predicting no change", "least_change_taken_as_resolved": "17%"}}}, "caution": "Some of these results are doubtful; see the notes after them.", "density_g_per_cm3": {"mean": 2.827, "standard_error": 0.05, "cells": 6}, "youngs_modulus_gpa": {"mean": 179.838, "standard_error": 10.748, "cells": 6}, "refractive_index": {"mean": 1.839, "standard_error": 0.017, "cells": 4}, "static_dielectric_constant": {"mean": 7.013, "standard_error": 0.354, "cells": 4}, "tauc_gap_ev": {"mean": 4.851, "standard_error": 0.241, "cells": 4}, "mean_coordination": {"mean": 3.951, "standard_error": 0.028, "cells": 6}, "mean_bond_length_angstrom": {"mean": 1.704, "standard_error": 0.004, "cells": 6}, "formation_energy_ev_per_atom": {"mean": -1.695, "standard_error": 0.022, "cells": 6}, "reuss_lower_bound_on_youngs_modulus_gpa": 171.904, "neighbours": {"Al": {"N": {"number": 2.591, "median_distance_angstrom": 1.855}, "O": {"number": 1.591, "median_distance_angstrom": 1.786}}, "B": {"N": {"number": 2.267, "median_distance_angstrom": 1.46}, "O": {"number": 0.6, "median_distance_angstrom": 1.387}}, "N": {"Al": {"number": 0.258, "median_distance_angstrom": 1.855}, "B": {"number": 0.154, "median_distance_angstrom": 1.46}, "Si": {"number": 2.602, "median_distance_angstrom": 1.732}}, "O": {"Al": {"number": 0.257, "median_distance_angstrom": 1.786}, "B": {"number": 0.066, "median_distance_angstrom": 1.387}, "Si": {"number": 1.838, "median_distance_angstrom": 1.638}}, "Si": {"N": {"number": 2.791, "median_distance_angstrom": 1.732}, "O": {"number": 1.214, "median_distance_angstrom": 1.638}}}, "spectrum": {"note": "Near and below the gap it includes the defect states that so fast a quench leaves.", "photon_energy_ev": [3.9, 4.4, 4.9, 5.4, 5.9, 6.4, 6.9, 7.4, 7.9], "epsilon_2": [0.0, 0.039, 0.057, 0.129, 0.295, 0.549, 0.894, 1.442, 1.895]}, "notes_on_the_results": {"known_limit": "Over the 6 cells of amorphous Si₈₅Al₉B₆ oxynitride with 62% N, 2 of the 15 B atoms have only two neighbours. The learned potential's fast quench often leaves such atoms, so boron's coordination here, and the properties that depend on it, needn't be a real glass's.", "remarks": ["HSE06's highest filled and lowest empty levels at Γ, which may be a defect's, lie 4.25, 4.04, 4.30, 4.07 eV apart in the cells. It puts the six levels on each side of the gap 0.94 eV further apart, on average, than r²SCAN does.", "Tauc's line is fitted to the cells' mean r²SCAN spectrum of independent electrons, raised by that much, where α is 30,000 to 200,000 cm⁻¹. α first reaches 10,000 cm⁻¹ at 5.10 eV and 100,000 cm⁻¹ at 6.60 eV.", "The cells' own indices are 1.836, 1.790, 1.860, 1.868, and those cells' mean density is 2.815 g/cm³."]}, "run_times": ["melt and quench on the learned potential PET-MAD-S 1.6 (with VASP's single points, to correct its pressure), 6 runs (99 to 101 atoms): 5,025 to 6,547 s each on 4 vCPUs (AMD EPYC).", "r²SCAN+rVV10 relaxation in VASP, 6 runs (99 to 101 atoms): 244 to 641 s each on 16 vCPUs (AMD EPYC).", "r²SCAN response to a field in VASP, 4 runs (99 to 101 atoms): 540 to 1,094 s each on 16 vCPUs (AMD EPYC, Intel Xeon).", "r²SCAN+rVV10 force constants in VASP, 4 runs (99 to 101 atoms): 472 to 533 s each on 16 vCPUs (AMD EPYC).", "r²SCAN+rVV10 elastic constants in VASP, 6 runs (99 to 101 atoms): 588 to 836 s each on 16 vCPUs (AMD EPYC, Intel Xeon).", "HSE06 levels in VASP, 4 runs (99 to 101 atoms): 67 to 133 s each on 16 vCPUs (AMD EPYC).", "r²SCAN optical spectrum in VASP, 4 runs (99 to 101 atoms): 553 to 647 s each on 16 vCPUs (AMD EPYC, Intel Xeon)."]}